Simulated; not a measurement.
{"formula": "Ni3In", "space_group": "P6_3/mmc", "property": "dilute substitutional solute", "of": {"solute": "Sn"}, "method": {"name": "r²SCAN supercell, relaxed in a fixed cell and corrected for its strain", "program": "dft", "known_error": "In pure non-magnetic metals, plain r²SCAN missed 22 measured heats of solution by 0.13 eV on average and up to 0.5, 32 changes of volume by 0.6 Å³ and up to 3.8, with transition metals' the worst, and 18 bindings with a vacancy by 0.07 eV and up to 0.2, and all three heats at saturation were 0.3 to 0.7 eV too high; no compound was checked; no magnet was checked in this functional."}, "notes": ["One atom of Sn took the place of one of In or Ni in an antiferromagnetic supercell of 64 atoms that repeats every 9.9 Å, and the atoms were relaxed in the fixed cell. Each of three unlike sites was calculated."], "caution": "The crystal's structure or ground state is in some doubt; see the notes after the results.", "structure": {"cell": {"a": 5.298, "c": 4.175}, "sites": [["Ni", "6h", 0.844, 0.688, 0.25], ["In", "2c", "1/3", "2/3", 0.25]], "relaxed_in": "r²SCAN", "starting_structure": "a calculated one from the Materials Project"}, "values": {"replaces": "In", "heat_of_solution_from_its_element_eV": -0.78, "chemical_potential_of_the_replaced_atom_for_that_heat_from_its_element_eV": -0.44, "heat_of_solution_at_saturation_eV": -0.24, "change_of_volume_Å3_per_solute_atom": -0.7}, "ground_state": {"method": "r²SCAN", "program": "dft", "energy_above_hull_meV_per_atom": 51, "magnetic_order": "antiferromagnetic"}, "notes_on_the_results": {"notes": ["Its heat of solution on In is −0.78 eV, counted from grey Sn (space group Fd-3m), so dissolving it gives off heat. By these energies the host lies above a mixture of other phases, and so can't grow in equilibrium. The conditions that those would set stand in for its growth, with a chemical potential, counted from the element at 0 K, of −0.44 eV for In. The heat would be 0.48 eV on Ni and 0.53 eV on Ni. At saturation the heat on In is −0.24 eV, with chemical potentials, counted from the elements at 0 K, of −0.54 eV for Sn and −0.44 eV for In, in equilibrium with elemental Ni, solid NiIn from the Materials Project and solid Ni₃Sn₂ from the Materials Project. With little or no cost even then, it may dissolve far beyond the dilute limit, or form a compound that isn't listed. The host lies 51 meV per atom above its competing phases of other formulas, and is taken as level with them for the chemical potentials, which is a convention: setting them by the host and some of those phases could move a heat by many times that much. r²SCAN puts grey tin about 0.1 eV too low beside the metal, which raises a heat that is counted from it.", "With the Sn on In, relaxing moves the nearest atoms: 12 Ni by 0.01 Å inwards. The Sn stays on the site, and as nearest neighbours has 12 Ni at 2.64 Å. By the cell's stress and the host's bulk modulus, each atom of Sn would shrink the crystal by 0.7 Å³, or 5% of a mean atom's volume. The Sn has next to no moment.", "On Ni the Sn would change the volume by +10.2 Å³, and has 8 Ni at 2.51 to 2.84 Å and 4 In at 2.82 to 2.89 Å. On Ni it would change the volume by +10.3 Å³, and has 8 Ni at 2.51 to 2.86 Å and 4 In at 2.81 to 2.88 Å.", "No site between the atoms was calculated. Each cell was relaxed again after the Sn had been pushed 0.3 Å off its place, so that no symmetry could hold it. That gained no more than 0.02 eV. A lower form may still have been missed. Zero-point motion and the entropy of vibrations are left out.", "The remaining notes are on the crystal's structure and ground state.", "DFT often gives a metal weak moments that the real one lacks, so this one's may not be real.", "In its magnetic order, a distortion strains the crystal by up to 0.3%, which is averaged out in the structure that is given."]}, "run_times": {"this_property": ["Choice of a supercell: 2 s on 16 vCPUs (AMD EPYC).", "r²SCAN single point, 6 runs (spin-polarised): from 21 s (16 atoms, 768 k-points) to 15 min (64 atoms, 192 k-points) on 16 vCPUs, summing to 24 min.", "r²SCAN relaxation in a fixed cell, 9 runs (64 atoms, 3×3×3 k-mesh, spin-polarised): from 59 s (4 steps) to 7.2 min (5 steps) on 16 vCPUs, summing to 30 min.", "Together these used 14 vCPU-hours.", "Its runs, timed or not, include those on the perfect crystal, but not any shared ones behind its elements' energies and its competing phases."]}}